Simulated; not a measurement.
{"step": "CH2C(C)CHCHC* → CHCHC* + CH2CC*", "face": "ScSi(010)", "about": "Part of a network of reactions for the thermal atomic layer deposition of ScSi on itself. The slab was cut from the crystal at rev-vdW-DF2's lattice (a = 3.975, b = 9.870, c = 3.658 Å), and is 7.6 Å thick, with its lowest 50% of atoms held and Sc and Si outermost. In rev-vdW-DF2 it had the lowest surface energy of 26 endings of 9 low-index faces that aren't polar, each in its smallest cell, at chemical potentials midway between those of the film's equilibria with its two neighbouring solids. In rev-vdW-DF2's tests of this slab with Cl, CO and an adatom, a finer k-mesh than the energies' moved an energy of adsorption by up to 0.01 eV (0.6%), a wider cell (where the site was the same) by 0.007 eV (0.3%), and more held layers by 0.02 eV (1.1%), where the percentages are of those energies' mean size. Its low work function can bring the program's warning of density in the vacuum, but 7.5 Å more vacuum moved the energies of HN(CH₃)₂, CH₃ and Br by at most 0.001 eV (0.1% of their binding).", "method": "Plane-wave PAW DFT in our DFT code. rev-vdW-DF2 made the structures and vibrations, from starts that learned potentials proposed, and r²SCAN+rVV10, optB88-vdW and RPBE are single points on those structures. optB88-vdW is close kin to rev-vdW-DF2, so their agreement shows little, and RPBE has no dispersion, so it binds large fragments too weakly. A star marks what is adsorbed. Each fragment is alone in its cell on a clean face, where a film that grows is crowded and rough. Energies are electronic, with no zero-point energy unless they say so. The slab is Sc32Si32, with its lowest 32 atoms held, in a cell of 1.16 nm² by 25 Å, with a dipole correction. Its k-mesh is 2×2 shifted for structures and 3×3 for energies, which are extrapolated from a Gaussian smearing of 0.2 eV. Each energy had a search for lower electronic states. rev-vdW-DF2's also tested for a magnet, and the other methods have spin only where it found one. Wavenumbers are with the slab held still, so by the reduced mass the stretch of a bond to one of its atoms is too low, by up to about half where that atom is much the lighter. Reactants and products are each at their lowest found, and apart, from runs that aren't among those timed here. Atoms count as bonded within 1.22 times the sum of their covalent radii plus 0.1 Å, and hollows of different stacking aren't told apart.", "search": "The learned potential PET-MAD began 18 scans and 40 guesses with the bonds half made, and refined the lowest, which it also tried at 24 other places. Another learned potential climbed from 32 copies of the lowest tops. DFT tried 2 of the lowest paths, and a lower one may exist. Moves between sites and conformers are taken to be faster than the step. One calculator jumped between all these structures, which is the likely cause of any warning on its trajectory's energy.", "known_errors": ["Against 15 barriers of small molecules on Ru, Rh, Ir and NiAl, derived from measurements (three are those of functionals that match molecular beams, one of them RPBE), the mean absolute error was 0.41 eV (46% of the mean size) in rev-vdW-DF2, 0.50 (55%) in r²SCAN+rVV10, 0.35 (39%) in optB88-vdW and 0.16 (18%) in RPBE. On average rev-vdW-DF2 put the 7 from the gas 0.56 eV (77%) too low, the 5 splittings on the surface 0.29 eV (31%) too low and the 3 recombinations 0.28 eV (22%) too high. In rev-vdW-DF2, 29 differences between them of over 0.2 eV (0.87 on average) were 58% off, and 86% had the right sign. So rev-vdW-DF2 missed our pass mark (0.2 eV and 25%, with differences under 50% off and 85% right in sign). RPBE met it. Trends between faces are barely tested. No measured case had a halogen, a precursor or a large ligand, or was on Mo or a silicide.", "A random 162 steps were searched again on PET-MAD alone, about three times as hard and from another seed. In rev-vdW-DF2 its top was over 0.1 eV lower (about 14% of a typical barrier) in 24, and that much higher in 11. Only 10 of the lower ones were converged saddles that lead to the products, and those were at most 0.5 eV lower.", "As a test of the program alone, VASP made r²SCAN+rVV10 single points on the same structures for 1099 steps of smaller fragments without spin. Its barriers differed from our DFT code's by a mean 0.004 eV (0.6% of their mean size), and by at most 0.03."], "outcome": "The top is a saddle that was converged on DFT's forces, with a negative curvature along its mode. DFT relaxations from its two sides gave the structures before and after it. Those could stop at 0.05 eV/Å, so either may be a shelf and no true minimum.", "top_above_the_reactants_eV": {"rev-vdW-DF2": 1.38, "r²SCAN+rVV10": 1.44, "optB88-vdW": 1.33, "RPBE": 1.41, "range": "0.11 eV, 8% of their mean size (0.11 eV without RPBE)"}, "reaction_energy_eV": {"rev-vdW-DF2": 0.42, "r²SCAN+rVV10": 0.36, "optB88-vdW": 0.3, "RPBE": 0.21, "range": "0.21 eV, 65% of their mean size (0.12 eV without RPBE)", "signs": "agree"}, "rates": {"about": "By transition-state theory, at kT/h over the highest in free energy of the top and the two sides, with no tunnelling, diffusion or count of equivalent paths. Where two fragments meet, a constant is per site, and is to be multiplied by both coverages. The adsorbate's atoms vibrate harmonically on a rigid slab, with imaginary modes and those under 50 cm⁻¹ raised to that, which understates the entropy of what is loosely bound.", "°C": [200, 300, 400], "forward": {"rev-vdW-DF2_zero_point_change_to_the_top_eV": -0.12, "rev-vdW-DF2_prefactor_over_the_top_at_300_°C_per_s": "1.2e+13", "log10_rate_constant_per_s": {"rev-vdW-DF2": [-0.4, 2.0, 3.7], "r²SCAN+rVV10": [-1.1, 1.5, 3.3], "optB88-vdW": [0.2, 2.5, 4.1], "RPBE": [-0.7, 1.7, 3.5], "range": [1.3, 1.0, 0.8], "range_without_RPBE": [1.3, 1.0, 0.8]}}, "backward": {"rev-vdW-DF2_zero_point_change_to_the_top_eV": 0.02, "rev-vdW-DF2_prefactor_over_the_top_at_300_°C_per_s": "1.2e+12", "log10_rate_constant_per_s": {"rev-vdW-DF2": [1.7, 3.5, 4.7], "r²SCAN+rVV10": [0.3, 2.4, 3.8], "optB88-vdW": [0.9, 2.8, 4.2], "RPBE": [-0.9, 1.4, 2.9], "range": [2.6, 2.1, 1.8], "range_without_RPBE": [1.4, 1.1, 0.9]}}}, "in_rev-vdW-DF2": {"apart": {"CH2C(C)CHCHC*": "C to 2 Sc and 2 Si; C to 1 Sc (×3); C to 2 Sc and 1 Si", "CHCHC*": "C to 2 Sc and 1 Si; C to 2 Sc", "CH2CC*": "C to 3 Sc and 1 Si; C to 2 Sc; C to 1 Sc"}, "along_the_path": {"before": {"eV_against_the_top_on_the_structures_mesh": -0.8, "parting_C4–C6_Å": 1.48, "bonded": "C to 2 Sc and 1 Si (×2); C to 1 Sc (×2); C to 2 Sc"}, "top": {"eV_against_the_top_on_the_structures_mesh": 0.0, "parting_C4–C6_Å": 2.07, "bonded": "C to 2 Sc and 1 Si (×2); C to 1 Sc (×3); C to 2 Sc"}, "after": {"eV_against_the_top_on_the_structures_mesh": -0.39, "parting_C4–C6_Å": 3.32, "bonded": "C to 2 Sc and 1 Si (×2); C to 1 Sc (×2); C to 2 Sc (×2)"}}, "at_the_top": {"bonds_to_the_slab_Å": {"C1–Si(s)": [1.95], "C1–Sc(s)": [2.15, 2.41], "C2–Sc(s)": [2.56], "C4–Sc(s)": [2.2], "C6–Sc(s)": [2.43, 2.71], "C7–Si(s)": [1.92], "C7–Sc(s)": [2.27, 2.32], "C8–Sc(s)": [2.44]}, "own_bonds_Å": {"C1–C2": 1.41, "C2–C4": 1.42, "C6–C7": 1.39, "C6–C8": 1.39}, "bader_charge_e": -3.58, "bader_charges_e": {"C1": -1.27, "C2": -0.15, "C4": -0.43, "C6": -0.26, "C7": -1.26, "C8": -0.24}, "work_function_eV": {"clean": 2.93, "with_it": 3.44}, "d_band_centre_of_the_bonded_atoms_when_clean_eV": 1.38, "largest_move_of_a_slab_atom_Å": 0.36, "wavenumbers_cm-1": "294i 155 217 239 269 283 343 366 377 392 445 468 513 632 647 703 766 884 1001 1018 1036 1172 1196 1341 1373 1462 2905 2929 2988 3081", "structure_Å": "C1 0.00 0.00 1.10; C2 -0.30 0.95 2.10; H3 -0.61 0.58 3.09; C4 -0.09 2.35 1.93; H5 -0.32 2.97 2.82; C6 1.92 2.77 1.68; C7 2.31 3.95 1.06; C8 2.60 1.76 2.35; H9 2.05 0.95 2.85; H10 3.60 1.98 2.74; Si(s) 0.43 0.80 -0.62; Sc(s) -2.07 0.91 0.25; Sc(s) 0.55 -1.81 0.09; Sc(s) 0.24 3.54 0.10; Sc(s) 3.05 0.84 0.14; Si(s) 2.91 3.50 -0.71; Sc(s) 2.57 6.00 0.14"}}, "run_times": ["a search for a fragment's poses with the learned potential PET-MAD (74 atoms): 609 s on 16 vCPUs (Intel Xeon).", "a search for a step's saddles with the learned potential PET-MAD (74 atoms): 847 s on 16 vCPUs (Intel Xeon).", "rev-vdW-DF2 search for a saddle and its ends in our DFT code, with the learned potential PET-MAD choosing the steps (74 atoms): 378 s on 16 vCPUs (AMD EPYC).", "rev-vdW-DF2 relaxation of a slab in our DFT code (64 atoms): 66 s on 16 vCPUs (Intel Xeon).", "rev-vdW-DF2 single point on a slab in our DFT code, with a search for lower electronic states, 3 runs (64 to 74 atoms): 26 to 263 s each on 16 vCPUs (AMD EPYC, Intel Xeon).", "r²SCAN+rVV10 single point on a slab in our DFT code, with a search for lower electronic states, 2 runs (64 to 74 atoms): 99 to 222 s each on 16 vCPUs (AMD EPYC, Intel Xeon).", "optB88-vdW single point on a slab in our DFT code, with a search for lower electronic states, 2 runs (64 to 74 atoms): 34 to 40 s each on 16 vCPUs (AMD EPYC).", "RPBE single point on a slab in our DFT code, with a search for lower electronic states, 2 runs (64 to 74 atoms): 39 to 48 s each on 16 vCPUs (Intel Xeon).", "searches for saddles and their ends with a learned potential, and not DFT (74 atoms): 18 s on one shared H100.", "rev-vdW-DF2 force constants of an adsorbate by finite differences in our DFT code, 2 runs (74 atoms): 454 to 936 s each on 16 vCPUs (Intel Xeon)."]}